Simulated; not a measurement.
{"formula": "Nd4Os6O19", "space_group": "I23", "property": "orbital make-up of the electronic states", "method": {"name": "r²SCAN, with Löwdin's projections of the states", "program": "our DFT code", "known_error": "In our tests on 61 crystals, our DFT code and VASP agreed within 0.05 eV on a centre and 1 point on a share nine times in ten, but another choice of orbitals often changes a share by 10 to 60% of itself, and typically moves a centre by 0.1 eV, or by 0.3 for an early metal's d and 0.7 for a metal's p."}, "notes": ["Our DFT code projects the states on free atoms' orbitals, made orthogonal by Löwdin's method, and our own script averages over energy, so counts and shares are approximate.", "A shell's centre is the mean energy of the middle 80% of its filled states, over all its element's atoms, and its marks are the means around their 10% and 90% points. Its count includes its share of the bonds, so a formally empty shell has one too.", "What a shell has below the lowest energy that is counted, as in the 2s bands of N, O and F, is left out, so its count can be short.", "Energies are from the valence-band top, and states are counted down to −12 eV. A shell may have gaps between its marks, so its centre is a mean and needn't be a level. Weight in a distant band can pull a mark far out, and the centre too.", "The shares of the highest filled and the lowest empty state are means over any states that are degenerate with them. Those within 0.3 eV can differ, since a flatter band nearby can outweigh that state.", "The rest of the states lies in shells that aren't named, such as most elements' outer s, or in no orbital, as between the atoms. Most metals' empty p shells aren't projected on, so their neighbours' counts and shares take in part of that weight.", "The d shell of Nd is wide enough to take in part of the neighbours' states, so its weight in the filled states can be too high.", "These states are calculated without spin–orbit coupling, which would split Os 5d, and could mix or swap the make-up of the band edges.", "The remaining notes are on the crystal's structure and ground state.", "Nd is calculated as trivalent, with its 4f electrons held in the core, so their moment and levels are left out. Its PAW file is pslibrary's, regenerated with an added f projector that was set by agreement with VASP.", "The ground state's band edges weren't searched for again with spin–orbit coupling, so its gap with that may be too wide. The ground state's two gaps alone don't show whether spin–orbit coupling has inverted the bands.", "The ground state's values with spin–orbit coupling are our DFT code's without it, plus the changes that VASP finds in r²SCAN, since our DFT code can't add it with our PAW files that hold 4f electrons in the core.", "The magnetic orders were compared without spin–orbit coupling, which is strong on Os, and can change which is lowest.", "r²SCAN can choose the wrong magnetic order, or give one to a crystal that really has none."], "caution": "The crystal's structure or ground state is in some doubt; see the notes after the results.", "structure": {"cell": {"a": 8.961}, "sites": [["Nd", "8c", 0.1581, 0.1581, 0.1581], ["Os", "12e", 0.3644, 0.5, 0], ["O", "2a", 0, 0, 0], ["O", "12d", 0.3211, 0, 0], ["O", "24f", 0.0267, 0.3406, 0.7179]], "relaxed_in": "r²SCAN", "starting_structure": "a measured one from the Crystallography Open Database"}, "values": {"filled_shells": {"Nd 5d": {"electrons_per_atom": 1.1, "centre_eV": -4.94, "lower_mark_eV": -7.9, "upper_mark_eV": -2.1}, "Os 5d": {"electrons_per_atom": 5.5, "centre_eV": -4.92, "lower_mark_eV": -8.3, "upper_mark_eV": -0.7}, "O 2p": {"electrons_per_atom": 4.9, "centre_eV": -4.99, "lower_mark_eV": -8.0, "upper_mark_eV": -2.5}}, "shares_within_0.3_eV_of_the_valence_band_top_percent": {"Os 5d": 65, "O 2p": 30, "Nd 5d": 3, "the rest": 2}, "shares_within_0.3_eV_of_the_conduction_band_bottom_percent": {"Os 5d": 72, "O 2p": 22, "Nd 5d": 3, "the rest": 3}, "shares_of_the_highest_filled_state_percent": {"Os 5d": 66, "O 2p": 29, "Nd 5d": 4, "the rest": 2}, "shares_of_the_lowest_empty_state_percent": {"Os 5d": 77, "O 2p": 19, "Nd 5d": 1, "the rest": 3}, "other_spins_edge_below_the_valence_band_top_eV": 0.13, "other_spins_edge_above_the_conduction_band_bottom_eV": 0.22, "top_and_bottom_have_opposite_spins": false}, "ground_state": {"method": "r²SCAN", "program": "our DFT code", "energy_above_hull_meV_per_atom": 2, "magnetic_order_without_4f_moments": "ferrimagnetic", "kind_of_order_is_decided_in_this_method": false}, "notes_on_the_results": {"notes": ["The remaining notes are on the crystal's structure and ground state.", "The magnetic order is undecided, since the lowest states are too close to rank with confidence.", "In its magnetic order, a distortion shifts atoms by up to 0.02 Å, which is averaged out in the structure that is given.", "Without a U, the gap in r²SCAN of a compound with moments on an open d shell can be several times too narrow."]}, "run_times": {"this_property": ["Our DFT code, r²SCAN single point with density of states (29 atoms, 6×6×6 k-mesh, 9×9×9 k-mesh for the density of states, spin-polarised): 5.4 min on 16 vCPUs (AMD EPYC)."]}}